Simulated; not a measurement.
{"formula": "RbTaOBr2Cl2", "space_group": "C2", "property": "electric field gradients and quadrupole couplings", "method": {"name": "r²SCAN+rVV10", "program": "dft", "known_error": "In our tests on 74 crystals, 83 quadrupole couplings of various elements lay typically 10% from the measured ones, and within 25% four times in five, though small ones can be far off."}, "notes": ["The gradients are for atoms at rest. Vzz is the tensor's principal value of largest size. A coupling is the size of eQVzz/h, for the isotope's tabulated quadrupole moment Q (Stone, IAEA, INDC(NDS)-0833, 2021).", "Spin–orbit coupling is left out, which can move the gradients at and beside Ta. In our tests it moved some heavy elements' by next to nothing, and Bi's in Bi₂Se₃ by over half.", "The remaining notes are on the crystal's structure and ground state.", "The gap of a halide in r²SCAN+rVV10 is typically 25 to 35% too narrow, by our tests.", "With spin–orbit coupling a gap in r²SCAN+rVV10 is usually too narrow, so it needn't be nearer the real one than the gap without."], "caution": "Some of these results are doubtful; see the notes after them.", "structure": {"cell": {"a": 12.955, "b": 3.917, "c": 7.636, "beta": 104.92}, "sites": [["Rb", "2a", 0, 0, 0], ["Ta", "2b", 0, 0.4613, 0.5], ["O", "2b", 0, 0.9956, 0.5], ["Br", "4c", 0.1468, 0.5036, 0.3358], ["Cl", "4c", 0.1325, 0.5025, 0.7836]], "relaxed_in": "r²SCAN+rVV10", "starting_structure": "a calculated one from the Open Quantum Materials Database"}, "values": {"sites": {"Rb": {"Vzz_1e21_V_per_m2": 2.73, "asymmetry": 0.61, "isotope": "87Rb", "quadrupole_coupling_size_MHz": 8.81, "highest_NQR_line_MHz": 4.67}, "Ta": {"Vzz_1e21_V_per_m2": -51.3, "asymmetry": 0.12, "isotope": "181Ta", "quadrupole_coupling_size_MHz": 3931, "highest_NQR_line_MHz": 841}, "O": {"Vzz_1e21_V_per_m2": -0.83, "asymmetry": 0.85, "isotope": "17O", "quadrupole_coupling_size_MHz": 0.512, "highest_NQR_line_MHz": 0.139}, "Br": {"Vzz_1e21_V_per_m2": 20.4, "asymmetry": 0.4, "isotope": "79Br", "quadrupole_coupling_size_MHz": 153, "highest_NQR_line_MHz": 78.2}, "Cl": {"Vzz_1e21_V_per_m2": 9.25, "asymmetry": 0.36, "Vzz_axis": "towards a neighbouring Ta", "isotope": "35Cl", "quadrupole_coupling_size_MHz": 18.3, "highest_NQR_line_MHz": 9.33}}}, "ground_state": {"method": "r²SCAN+rVV10", "program": "dft", "energy_above_hull_meV_per_atom": 23, "magnetic_order": "none"}, "notes_on_the_results": {"notes": ["By Löwdin's projections, Cl's p orbital along the axis of Vzz holds 1.71 electrons, and the two across it 1.87 each on average. These counts move charge from anions to cations, so they compare only between sites with like neighbours, and to about 0.03 electron. In our tests an imbalance of under 0.2 electron followed the gradient poorly.", "Where the asymmetry is near 1, Vzz's sign and axis say little."]}, "run_times": {"this_property": ["r²SCAN+rVV10 single point with electric field gradients (7 atoms, 225 k-points): 30 s on 4 vCPUs (Intel Xeon).", "r²SCAN+rVV10 single point (7 atoms, 225 k-points): 35 s on 4 vCPUs (Intel Xeon).", "Together these used 4.3 vCPU-minutes."]}}